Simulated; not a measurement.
{"formula": "ReB2", "space_group": "P6_3/mmc", "property": "relaxed structure and ground state", "method": {"name": "vdW-DF3-opt2", "program": "VASP 6.6.1", "in_general": "The crystal is relaxed with density functional theory in VASP, a plane-wave PAW code, using vdW-DF3-opt2, a nonlocal van der Waals functional, with spin. DFT starts from a learned potential's guess (PET-MAD or PET-OMat) where that lies near the starting structure, and from the starting structure too where the guess goes far. A few collinear magnetic orders are tried wherever a moment survives, and the relaxation keeps the starting symmetry unless such an order lowers it. All this is at 0 K, for perfectly ordered crystals, without zero-point energy, spin–orbit coupling or a Hubbard U. VASP gives the energies, forces and stresses, and our own optimiser moves the atoms and the cell, with the stress corrected for the finite cutoff."}, "structure": {"cell": {"a": 2.902, "c": 7.489}, "sites": [["Re", "2c", "1/3", "2/3", 0.25], ["B", "4f", "1/3", "2/3", 0.5479]], "relaxed_in": "vdW-DF3-opt2", "starting_structure": "a measured one from the Crystallography Open Database", "before_relaxation": {"space_group": "P6_3/mmc", "cell": {"a": 2.9, "c": 7.478}, "sites": [["Re", "2c", "1/3", "2/3", 0.25], ["B", "4f", "1/3", "2/3", 0.548]]}}, "values": {"volume_Å3_per_atom": 9.1, "density_g_per_cm3": 12.64, "formation_energy_eV_per_atom": -0.428, "band_gap_eV": 0.0, "magnetic_order": "none"}, "measured": ["Measured at an unlisted temperature: a = 2.900 Å and c = 7.478 Å (Acta Crystallographica, 1962; COD 2310090). The relaxed volume is 0.3% larger. In the measured cell, the relaxed fractional coordinates put every atom within 0.01 Å of its measured place."], "notes_on_the_results": {"notes": ["Relaxed ReB₂: space group P6_3/mmc, 6 atoms in the primitive cell, 9.10 Å³ per atom, 12.64 g/cm³", "Neighbours: Re has 8 B (2 at 2.23 and 6 at 2.26 Å) and 6 Re at 2.90 Å. B has 3 B at 1.82 Å and 4 Re (1 at 2.23 and 3 at 2.26 Å).", "Formation energy: −0.428 eV per atom, from hcp Re (space group P6_3/mmc) and α-rhombohedral B (space group R-3m).", "Magnetism: no moments. No lower state came from starting with parallel spins.", "Band gap (vdW-DF3-opt2): none, so it is a metal. The density of states at the Fermi level, averaged over about 0.1 eV, is 0.21 per eV per atom."]}, "run_times": {"this_calculation": ["VASP, vdW-DF3-opt2 single point, 4 runs (6 atoms): from 20 s (605 k-points, light settings) to 38 s (605 k-points, spin-polarised, light settings) on 16 vCPUs (AMD EPYC), summing to 2.1 min.", "The learned potential PET-OMat, finite-difference Hessian to precondition DFT's relaxation (6 atoms): 8 s on 4 vCPUs (AMD EPYC).", "VASP, vdW-DF3-opt2 relaxation (6 atoms, 400 k-points, 6 steps): 2.7 min on 16 vCPUs (AMD EPYC).", "VASP, vdW-DF3-opt2 single point with band energies (6 atoms, 1,176 k-points, bands at 162 k-points): 65 s on 16 vCPUs (AMD EPYC).", "Together these used 94 vCPU-minutes."]}}